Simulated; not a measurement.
{"formula": "BaCu3Zn2", "space_group": "Cmcm", "property": "orbital make-up of the electronic states", "method": {"name": "r²SCAN, with Löwdin's projections of the states", "program": "our DFT code", "known_error": "In our tests on 61 crystals, our DFT code and VASP agreed within 0.05 eV on a centre and 1 point on a share nine times in ten, but another choice of orbitals often changes a share by 10 to 60% of itself, and typically moves a centre by 0.1 eV, or by 0.3 for an early metal's d and 0.7 for a metal's p."}, "notes": ["Our DFT code projects the states on free atoms' orbitals, made orthogonal by Löwdin's method, and our own script averages over energy, so counts and shares are approximate.", "A shell's centre is the mean energy of the middle 80% of its filled states, over all its element's atoms, and its marks are the means around their 10% and 90% points. Its count includes its share of the bonds, so a formally empty shell has one too.", "In our tests against measurement (in arXiv:1505.05245 and arXiv:2007.11150), r²SCAN put the d states of Zn and Cd 1.6 to 3.2 eV too high.", "Energies are from the Fermi level, and states are counted down to −12 eV, or −17 for Ba 5p and Zn 3d. A shell may have gaps between its marks, so its centre is a mean and needn't be a level. Weight in a distant band can pull a mark far out, and the centre too.", "Densities of states are of both spins, and are converged to about 5%, except beside narrow peaks and in dips. Those at the Fermi level are averaged over about 0.1 eV, so beside a steep edge they take in its tail.", "The empty d shell of Ba is projected on for the shares, and not for the counts.", "The d shell of Ba is wide enough to take in part of the neighbours' states, so its weight at the Fermi level can be too high.", "These states are calculated without spin–orbit coupling, which would split Ba 5p."], "caution": "Some of these results are doubtful; see the notes after them.", "structure": {"cell": {"a": 10.361, "b": 8.176, "c": 5.155}, "sites": [["Ba", "4c", 0, 0.1743, 0.25], ["Cu", "4c", 0, 0.5783, 0.25], ["Cu", "8g", 0.1976, 0.7643, 0.25], ["Zn", "8e", 0.2963, 0, 0]], "relaxed_in": "r²SCAN", "starting_structure": "a calculated one from the Alexandria database"}, "values": {"filled_shells": {"Ba 5p": {"electrons_per_atom": 6.0, "centre_eV": -13.82, "lower_mark_eV": -14.1, "upper_mark_eV": -13.3}, "Cu 3d": {"electrons_per_atom": 9.8, "centre_eV": -3.06, "lower_mark_eV": -3.8, "upper_mark_eV": -2.4}, "Zn 3d": {"electrons_per_atom": 10.0, "centre_eV": -7.48, "lower_mark_eV": -7.9, "upper_mark_eV": -7.1}}, "states_at_the_fermi_level_per_eV_per_atom": 0.42, "mean_states_per_eV_per_atom_in_ranges_from_the_fermi_level": {"−1.5 to 0 eV": 0.34, "−0.3 to 0 eV": 0.43, "0 to 0.3 eV": 0.45, "0 to 1.5 eV": 0.45}, "shares_at_the_fermi_level_percent": {"Ba 5d": 32, "Cu 3d": 9, "Zn 3d": 1, "the rest": 58}, "states_at_the_fermi_level_per_eV_per_atom_of_its_element": {"Ba 5d": 0.82, "Cu 3d": 0.078, "Zn 3d": 0.009}}, "ground_state": {"method": "r²SCAN", "program": "our DFT code", "energy_above_hull_meV_per_atom": 3, "magnetic_order": "none"}, "notes_on_the_results": {"notes": ["Within 1.5 eV of the Fermi level the density of states, per eV and atom and averaged over about 0.1 eV, is highest (0.54) at +0.65 eV. Within 1.5 eV of the Fermi level it is lowest (0.25) at −0.60 eV.", "The rest of the states lies in shells that aren't named, such as most elements' outer s, or in no orbital, as between the atoms. At the Fermi level it is so large that the named shells are a poor description. Most metals' empty p shells aren't projected on, so their neighbours' counts and shares take in part of that weight."]}, "run_times": {"this_property": ["Our DFT code, r²SCAN single point with density of states, 2 runs (12 atoms, 252 k-points, 1,300-point k-mesh for the density of states): 33 to 34 s each on 16 vCPUs (AMD EPYC).", "Of these, the runs added for the analysis of the shells (methods run: r²SCAN) used 9.1 vCPU-minutes.", "Of these, the runs added for the analysis of the Fermi level (methods run: r²SCAN) used 8.8 vCPU-minutes.", "A calculation may also rest on runs that weren't added for it."]}}